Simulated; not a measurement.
{"formula": "Li2MnCl4", "space_group": "Imma", "property": "Bader charges", "method": {"name": "r²SCAN+U (U = 1.7 eV on Mn), with Bader's analysis of the density", "program": "our DFT code", "known_error": "In our tests on over 100 crystals, our DFT code's and VASP's mean charges of an element differed by 0.01 e in the median, and by about 0.3 e at most, in perchlorates, where our DFT code's match a calculation with all the electrons."}, "notes": ["A Bader charge is not an oxidation state: in a salt it's usually smaller, and in an alloy it also counts how the atoms share the space.", "Our own script averages the atoms' charges, and gives any maximum of the density on a bond between two like atoms of a non-metal or metalloid to those atoms.", "The remaining notes are on the crystal's structure and ground state.", "In our tests on five chlorides and bromides, the gap in r²SCAN with a U was up to 1.5 eV too narrow.", "r²SCAN+U can choose the wrong magnetic order, or give one to a crystal that really has none."], "values": {"mean_charges_e": {"Li": 0.91, "Mn": 1.46, "Cl": -0.82}, "mean_basin_volumes_Å3": {"Li": 3.7, "Mn": 11.3, "Cl": 31.3}}, "structure": {"cell": {"a": 7.358, "b": 7.492, "c": 10.462}, "sites": [["Li", "4c", 0.25, 0.25, 0.25], ["Li", "4e", 0, 0.25, 0.6398], ["Mn", "4a", 0, 0, 0], ["Cl", "8h", 0, 0.0152, 0.2391], ["Cl", "8i", 0.2399, 0.25, 0.002]], "relaxed_in": "r²SCAN+U (U = 1.7 eV on Mn)", "starting_structure": "a calculated one from the Materials Project"}, "ground_state": {"method": "r²SCAN+U", "program": "our DFT code", "energy_above_hull_meV_per_atom": 0, "magnetic_order": "antiferromagnetic"}, "run_times": {"this_property": ["Our DFT code, r²SCAN+U single point with Bader charges (28 atoms, 64 k-points, spin-polarised): 56 s on 16 vCPUs (Intel Xeon)."]}}